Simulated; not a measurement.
{"formula": "NbFe", "space_group": "R-3m", "property": "Bader charges", "method": {"name": "r²SCAN, with Bader's analysis of the density", "program": "our DFT code", "known_error": "In our tests on over 100 crystals, our DFT code's and VASP's mean charges of an element differed by 0.01 e in the median, and by about 0.3 e at most, in perchlorates, where our DFT code's match a calculation with all the electrons."}, "notes": ["Sites are numbered by element in the order of the structure's list, and are given only where an element's atoms differ by 0.05 e or more.", "A Bader charge is not an oxidation state: in a salt it's usually smaller, and in an alloy it also counts how the atoms share the space.", "Our own script averages the atoms' charges, and gives any maximum of the density on a bond between two like atoms of a non-metal or metalloid to those atoms.", "Electrons between the atoms, as in an electride, count as an atom's unless the density has a maximum there.", "The remaining notes are on the crystal's structure and ground state.", "r²SCAN puts the magnetic metals Cr, Fe and Co too low in energy beside many of their compounds, so one that has been made can seem unstable, most of all where that element is among its competing phases.", "r²SCAN can give a metal moments that are too large, or that the real one lacks, and can choose the wrong order."], "structure": {"cell": {"a": 4.941, "c": 54.424}, "sites": [["Nb", "3a", 0, 0, 0], ["Nb", "6c", 0, 0, 0.0851], ["Nb", "6c", 0, 0, 0.1744], ["Nb", "6c", 0, 0, 0.2256], ["Nb", "6c", 0, 0, 0.2724], ["Nb", "6c", 0, 0, 0.3252], ["Nb", "6c", 0, 0, 0.4175], ["Fe", "3b", 0, 0, 0.5], ["Fe", "18h", 0.1644, 0.8356, 0.6272], ["Fe", "18h", 0.166, 0.834, 0.1298]], "relaxed_in": "r²SCAN", "starting_structure": "a calculated one from the Materials Project"}, "values": {"mean_charges_e": {"Nb": 0.52, "Fe": -0.52}, "charges_of_unlike_sites_e": {"Nb1": 0.18, "Nb2": 0.48, "Nb3": 0.8, "Nb4": 0.45, "Nb5": 0.5, "Nb6": 0.61, "Nb7": 0.48, "Fe1": -0.34, "Fe2": -0.56, "Fe3": -0.52}, "mean_basin_volumes_Å3": {"Nb": 15.9, "Fe": 13.6}}, "ground_state": {"method": "r²SCAN", "program": "our DFT code", "energy_above_hull_meV_per_atom": 5, "magnetic_order": "antiferromagnetic"}, "run_times": {"this_property": ["Our DFT code, r²SCAN single point with Bader charges (52 atoms, 169 k-points, spin-polarised): 3.7 min on 16 vCPUs (Intel Xeon)."]}}